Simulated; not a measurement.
{"formula": "LaS2", "space_group": "P2_1/c", "property": "lattice thermal conductivity", "of": {"temperature_K": 600}, "method": {"name": "the phonons' Boltzmann equation with three-phonon, four-phonon and isotope scattering, and wave-like tunnelling between branches, on forces from r²SCAN", "program": "The DFT code, phono3py 4.13 and FourPhonon 1.3, with our own scripts for the force constants", "known_error": "In our test of r²SCAN near 300 K on 44 crystals that are bonded in three dimensions, it lay typically 13% above single crystals' measured values and 50% above polycrystals', and one in ten was off by a factor of 2."}, "notes": ["The conductivity is a mean over directions, for the perfect lattice as it is at 0 K, whether or not that survives to this temperature.", "The force constants were fitted to the forces in 118 randomly displaced supercells, with Born charges found by perturbation theory with r²SCAN.", "The strongest bonds set the cubic forces' share, which says little of a loosely held atom.", "The carriers' medians are weighted by the heat that each mode carries, and that of the free path needn't be the product of the other two. These medians follow whichever modes still carry the heat, so more scattering can raise them.", "Branches are counted from the lowest at each wavevector.", "The phonons' mesh has 735 wavevectors, and a listed mode's share of the heat is that of all its equivalent wavevectors together. The modes nearest Γ also stand for the longer waves that the mesh misses, so their shares, and those of the lowest frequencies, depend on the mesh.", "Tunnelling between branches is in the conductivity, and is left out of the shares of the heat and of the medians.", "The grains' walls are taken to scatter every phonon. The values by axis within one grain have the bulk crystal's tunnelling.", "An element's sites are numbered in the order in which the structure lists them.", "Wavevectors q are in the reciprocal axes of the conventional cell."], "values": {"conductivity_W_per_m_K": 1.5, "conductivity_by_axis_W_per_m_K": {"a": 1.5, "b": 1.6, "c": 1.5}, "principal_conductivities_W_per_m_K": [1.4, 1.6, 1.6], "isotopically_pure_conductivity_W_per_m_K": 1.5, "conductivity_in_100_nm_grains_W_per_m_K": 1.3, "conductivity_by_axis_within_one_100_nm_grain_W_per_m_K": {"a": 1.2, "b": 1.4, "c": 1.2}, "frequency_below_which_heat_is_carried_in_100_nm_grains_cm-1": {"50%": 64, "90%": 144}, "percent_of_heat_by_the_lowest_three_branches_in_100_nm_grains": 56, "lattice_thermal_diffusivity_mm2_per_s": 0.87, "isochoric_heat_capacity_MJ_per_m3_K": 1.74, "heat_carriers": {"median_free_path_nm": 8.9, "median_speed_km_per_s": 2.5, "median_lifetime_ps": 3.4, "percent_of_heat_capacity_that_carries_half_the_heat": 1.3}, "frequency_below_which_heat_is_carried_cm-1": {"50%": 54, "90%": 135}, "percent_of_heat_by_frequency_cm-1": {"0 to 25": 13, "25 to 50": 32, "50 to 75": 18, "75 to 100": 14, "100 to 125": 10, "125 to 150": 5, "150 to 175": 1, "175 to 200": 1, "200 to 225": 1, "over 225": 4}, "percent_of_heat_by_branch": {"1": 20, "2": 21, "3": 22, "4": 4, "5": 2, "6": 2, "7 to 36": 29}, "modes_that_carry_the_most_heat": [{"branch": 3, "at": "q = (1/7, 0, 0)", "equivalent_wavevectors": 2, "frequency_cm-1": 31, "speed_km_per_s": 5.3, "lifetime_ps": 22, "percent_of_heat": 3.5}, {"branch": 2, "at": "q = (0, 1/15, 1/7)", "equivalent_wavevectors": 4, "frequency_cm-1": 22, "speed_km_per_s": 2.7, "lifetime_ps": 34, "percent_of_heat": 2.4}, {"branch": 3, "at": "q = (0, 0, 1/7)", "equivalent_wavevectors": 2, "frequency_cm-1": 29, "speed_km_per_s": 4.9, "lifetime_ps": 17, "percent_of_heat": 2.4}, {"branch": 3, "at": "q = (0, 1/15, 0)", "equivalent_wavevectors": 2, "frequency_cm-1": 26, "speed_km_per_s": 4.9, "lifetime_ps": 18, "percent_of_heat": 2.2}, {"branch": 3, "at": "q = (1/7, 1/15, 0)", "equivalent_wavevectors": 4, "frequency_cm-1": 40, "speed_km_per_s": 4.9, "lifetime_ps": 8.8, "percent_of_heat": 2.0}, {"branch": 3, "at": "q = (1/7, 0, 1/7)", "equivalent_wavevectors": 2, "frequency_cm-1": 43, "speed_km_per_s": 5.0, "lifetime_ps": 13, "percent_of_heat": 1.6}, {"branch": 2, "at": "q = (1/7, 0, 0)", "equivalent_wavevectors": 2, "frequency_cm-1": 16, "speed_km_per_s": 2.7, "lifetime_ps": 32, "percent_of_heat": 1.3}, {"branch": 1, "at": "q = (1/7, 1/15, 0)", "equivalent_wavevectors": 4, "frequency_cm-1": 22, "speed_km_per_s": 2.8, "lifetime_ps": 17, "percent_of_heat": 1.3}], "heat_capacity_weighted_anharmonic_linewidth_percent_of_frequency": 3.9, "cubic_forces_at_classical_thermal_displacements_percent_of_harmonic": 25, "four_phonon_percent_of_heat_carrying_phonons_scattering": 10, "tunnelling_percent_of_conductivity": 14}, "structure": {"cell": {"a": 8.215, "b": 4.15, "c": 8.227, "beta": 90.09}, "sites": [["La", "4e", 0.2232, 0.2081, 0.3695], ["S", "4e", 0.1347, 0.7351, 0.1261], ["S", "4e", 0.4973, 0.65, 0.3954]], "relaxed_in": "r²SCAN", "starting_structure": "a calculated one from the Materials Project"}, "ground_state": {"method": "r²SCAN", "program": "dft", "energy_above_hull_meV_per_atom": 0, "magnetic_order": "none"}, "notes_on_the_results": {"notes": ["The direction of the lowest principal value lies 44° from a.", "The conductivity would be 10% higher without four-phonon scattering, and unchanged in the relaxation-time approximation.", "Our own correction for the longest sound waves, which phono3py's mesh samples poorly, gives 10% of the conductivity.", "Tunnelling isn't calculated again for the mean values without four-phonon scattering, with one isotope of each element and in grains, but is held at 0.21 W/(m K).", "By the fitted force constants, the lowest optical mode at Γ is 68 cm⁻¹, moving the atoms mostly along b, with 95% of its kinetic energy on La; and the lowest mode of the waves that double the cell, at q = (1/2, 0, 0), is 47 cm⁻¹, moving the atoms mostly along b, with 84% of its kinetic energy on La and 16% on S (15% on S1).", "A separate calculation of its harmonic spectrum, by frozen waves, found no imaginary mode at its own wavevectors.", "The remaining notes are on the crystal's structure and ground state.", "At its size, the gap in r²SCAN is typically 20 to 40% too narrow, by our tests, and can be under half the real one."]}, "run_times": {"this_property": ["Drawing of randomly displaced supercells: 2 s on 4 vCPUs (AMD EPYC).", "r²SCAN single point, 32 runs: from 20 s to 32 s (both of those: 36 atoms, 2×2×2 k-mesh) on 4 vCPUs (AMD EPYC), summing to 15 min.", "r²SCAN single point, 90 runs: from 9 s (60 atoms, 4 k-points) to 27 s (60 atoms, 2×2×2 k-mesh) on 16 vCPUs, summing to 26 min.", "r²SCAN DFPT permittivity and Born charges with their ground state (12 atoms, 80 k-points, further k-points of its own for the field's response): 68 s on 16 vCPUs (AMD EPYC).", "phono3py and FourPhonon, phonon Boltzmann transport with three-phonon scattering and randomly sampled four-phonon processes, after a fit of force constants to given forces (12 atoms, 735 three-phonon q-points): 4.3 min on 16 vCPUs (AMD EPYC).", "Together these used 9.3 vCPU-hours."]}}